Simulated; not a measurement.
{"formula": "ZnNi(CN)4", "space_group": "P4_2/mcm", "property": "surface energy and band edges", "of": {"face": "(1 1 1)", "terminations": ["Ni, with ZnCN at 0.91 Å beneath it as cut", "ZnCN, with 2 N at 0.30 Å beneath it as cut"]}, "method": {"name": "r²SCAN on a slab", "program": "dft"}, "notes": ["The cut breaks 2.0 Ni–C (1.83 Å) and 2.0 Zn–N (1.95 Å) bonds per nm², for the two new faces together.", "The slab's two sides differ, so its energy and stress are their means, and any pair of numbers is in the order of the terminations.", "The slab is bare and stoichiometric. A learned potential (PET-OMat) chose its cut.", "The remaining notes are on the crystal's structure and ground state.", "The gap in r²SCAN is typically 20 to 30% too narrow, by our tests."], "caution": "Some of these results are doubtful; see the notes after them.", "structure": {"cell": {"a": 5.231, "c": 12.982}, "sites": [["Zn", "2b", 0, 0, 0.25], ["Ni", "2c", 0.5, 0.5, 0], ["C", "8o", 0.3242, 0.3242, 0.0989], ["N", "8o", 0.2108, 0.2108, 0.1603]], "relaxed_in": "r²SCAN", "starting_structure": "a calculated one from the Open Quantum Materials Database", "slab": {"atoms": 100, "thickness_A": 17.8, "surface_cell": {"a": 7.4, "b": 14.0, "gamma": 74.7}}}, "values": {"mean_surface_energy_J_per_m2": null, "ionisation_energy_eV": null, "electron_affinity_eV": null}, "ground_state": {"method": "r²SCAN", "program": "dft", "energy_above_hull_meV_per_atom": 239, "magnetic_order": "none"}, "notes_on_the_results": {"notes": ["As cut, the slab has an electric field inside, from a polar cut or from charge that passes between its sides, and it wasn't relaxed. Another termination of this face needn't have one. Such a field tilts a slab's levels, and makes its energy depend on its thickness. So its figures are unreliable, and none is given as a value."], "on_the_method": {"known_error": "None applies, since it gives no value."}}, "run_times": {"this_property": ["The learned potential PET-OMat, first guess at the structure, which DFT may not use (20 atoms): 9 s on 4 vCPUs (Intel Xeon).", "The learned potential PET-OMat, screening and relaxations of candidate slabs, 5 runs: from 3.0 min (at most 128 atoms, 1 face) to 15 min (at most 128 atoms, 12 faces) on 16 vCPUs (Intel Xeon), summing to 42 min.", "r²SCAN relaxation in a fixed cell, 7 runs (cell with vacuum): from 25 s (60 atoms, 4 k-points, 5 steps) to 11 min (200 atoms, 9 k-points, 9 steps) on 16 vCPUs (Intel Xeon), summing to 25 min.", "r²SCAN single point, 20 runs: from 20 s (120 atoms, 4 k-points, cell with vacuum) to 8.8 min (100 atoms, 40 k-points, cell with vacuum) on 16 vCPUs, summing to 53 min.", "r²SCAN single point, 4 runs: from 13 s (20 atoms, 42 k-points) to 45 s (20 atoms, 48 k-points) on 4 vCPUs (Intel Xeon), summing to 1.9 min.", "r²SCAN single point with band energies, 3 runs (cell with vacuum): from 2.0 min (120 atoms, 4 k-points, bands at 10 k-points) to 20 min (200 atoms, 16 k-points, bands at 14 k-points) on 16 vCPUs (Intel Xeon), summing to 25 min.", "r²SCAN single point with band energies, 2 runs (20 atoms, bands at 1 k-point): 8 s (16 k-points) and 21 s (18 k-points) on 4 vCPUs (Intel Xeon).", "HSE06 single point with band energies (20 atoms, 16 k-points, bands at 2 k-points): 19 s on 16 vCPUs (Intel Xeon).", "HSE06 single point, 3 runs (cell with vacuum): from 2.0 min (60 atoms, 3 k-points) to 20 min (120 atoms, 4 k-points) on 16 vCPUs (Intel Xeon), summing to 25 min.", "Together these used 45 vCPU-hours.", "These runs were for 7 cuts of its faces together."]}}